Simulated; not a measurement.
{"material": "Pt(111) on BN(110) (zinc blende structure)", "family": "metal films on covalent crystals", "design": {"metal": "Pt(111)", "substrate": "cBN(110)"}, "interface": "Pt(111) on BN(110) (zinc blende structure)", "metal_structure": "fcc", "model": "A clean film on a clean face, at 0 K. It is strained to a common cell with at least six of its atoms to a layer, and never to a smaller one or a multiple of that, even where the two lattices match, so it usually meets the face at many different sites. The work of adhesion is the work to part them, or twice the metal's surface energy if that is less. The contact angle follows from it by the Young–Dupré equation.", "method": "r²SCAN+rVV10 with PAW at 450 eV, in the DFT code. The learned potential PET-MAD searched for the face's reconstruction and the film's placing, and DFT relaxed the lowest that it found, with the ceramic's lower half held and the film's outer layers rigid. There is no dipole correction. Each material's crystal and surface energy, and an insulator's band edges, were calculated once beforehand, and aren't among this design's timed runs.", "check_against_measurements": {"summary": "This method failed its check. The work of adhesion was compared with published wetting, mostly read at second hand. Nearly all is of liquid drops, whose works were divided by 0.78, the median ratio of the liquids' measured tensions to the calculated surface energies. On 27 pairs, changes were 0.65 J/m² off, where 0.45 was allowed and predicting none gives 0.61, and the values were 0.7 J/m² too high on average, perhaps because the measured faces were oxidised. Changes of metal on one crystal were 0.44 off, against 0.70, and changes of crystal 0.92, against 0.36. The angle was not scored, and the height and the barrier are unchecked. Only six of the listed crystals were compared, and no film of Sb, Bi or a compound.", "properties": {}}, "work_of_adhesion_J_per_m2": 1.72, "work_to_part_J_per_m2": 1.72, "work_to_part_before_sides_relax_J_per_m2": 2.81, "work_to_part_by_PET_MAD_J_per_m2": 1.05, "given_back_as_sides_relax_J_per_m2": {"film": 0.16, "ceramic": 0.94}, "contact_angle_degrees": 100, "metal_surface_energy_J_per_m2": 2.1, "ceramic_surface_energy_mean_of_both_faces_J_per_m2": 3.31, "first_layer_above_highest_ceramic_atom_angstrom": 1.97, "first_layer_to_nearest_ceramic_atom": {"Pt–B": {"least_angstrom": 2.23, "mean_angstrom": 2.43, "film_atoms": 8, "film_atoms_near_the_least": 6, "near_means_within_angstrom": 0.35}, "Pt–N": {"least_angstrom": 2.09, "mean_angstrom": 2.27, "film_atoms": 8, "film_atoms_near_the_least": 6, "near_means_within_angstrom": 0.35}}, "in_the_top_angstrom_of_a_cell_of_the_bare_face": "1 N and 1 B", "area_angstrom2": 55.2, "film_principal_strains": [0.0608, -0.0255], "angle_as_laid_between_film_shortest_in_plane_bond_and_face_shortest_repeat_degrees": 27.9, "k_mesh": [5, 3, 1], "electron_barrier_with_HSE06_edges_eV": 3.05, "ceramic_HSE06_gap_on_its_mesh_eV": 5.8, "barrier_range_over_the_middle_atoms_eV": 0.26, "barrier_definition": "The bulk's HSE06 conduction edge, lined up on the electrostatic potential at the slab's middle atoms, less the slab's r²SCAN+rVV10 Fermi level. The range is the span of those atoms' line-ups. That span is between single sites of a thin, relaxed slab, and isn't the mean's error. In 173 test designs the innermost atoms alone moved the mean by at most about 0.25 eV.", "bulk_HSE06_and_r2SCAN_edges_seconds_on_16_CPUs": 7, "structure_relaxed_by_PET_MAD": {"cell_angstrom": [[5.101, 0.0, 0.0], [0.0, 10.82, 0.0], [0.0, 0.0, 27.419]], "elements": ["B", "B", "B", "B", "B", "B", "N", "N", "N", "N", "N", "N", "B", "B", "B", "B", "B", "B", "N", "N", "N", "N", "N", "N", "B", "B", "B", "B", "B", "B", "N", "N", "N", "N", "N", "N", "B", "B", "B", "B", "B", "B", "N", "N", "N", "N", "N", "N", "B", "B", "B", "B", "B", "B", "N", "N", "N", "N", "N", "N", "B", "B", "B", "B", "B", "B", "N", "N", "N", "N", "N", "N", "B", "B", "B", "B", "B", "B", "N", "N", "N", "N", "N", "N", "Pt", "Pt", "Pt", "Pt", "Pt", "Pt", "Pt", "Pt", "Pt", "Pt", "Pt", "Pt", "Pt", "Pt", "Pt", "Pt", "Pt", "Pt", "Pt", "Pt", "Pt", "Pt", "Pt", "Pt", "Pt", "Pt", "Pt", "Pt", "Pt", "Pt", "Pt", "Pt"], "positions_angstrom": [[1.276, 1.615, 5.712], [1.276, 5.222, 5.712], [1.276, 8.829, 5.712], [3.826, 1.615, 5.712], [3.826, 5.222, 5.712], [3.826, 8.829, 5.712], [0.0, 0.953, 5.5], [0.0, 4.559, 5.5], [0.0, 8.166, 5.5], [2.551, 0.953, 5.5], [2.551, 4.559, 5.5], [2.551, 8.166, 5.5], [0.0, 10.807, 6.72], [0.0, 3.594, 6.72], [0.0, 7.201, 6.72], [2.55, 10.807, 6.72], [2.55, 3.594, 6.72], [2.55, 7.201, 6.72], [1.275, 2.718, 6.745], [1.275, 6.325, 6.745], [1.275, 9.931, 6.745], [3.826, 2.718, 6.745], [3.826, 6.325, 6.745], [3.826, 9.931, 6.745], [1.275, 1.793, 8.065], [1.275, 5.4, 8.065], [1.275, 9.006, 8.065], [3.826, 1.793, 8.065], [3.826, 5.4, 8.065], [3.826, 9.006, 8.065], [0.0, 0.895, 8.053], [0.0, 4.502, 8.053], [0.0, 8.108, 8.053], [2.55, 0.895, 8.053], [2.55, 4.502, 8.053], [2.55, 8.108, 8.053], [0.0, 0.0, 9.327], [0.0, 3.607, 9.327], [0.0, 7.213, 9.327], [2.55, 0.0, 9.327], [2.55, 3.607, 9.327], [2.55, 7.213, 9.327], [1.275, 2.705, 9.327], [1.275, 6.312, 9.327], [1.275, 9.918, 9.327], [3.825, 2.705, 9.327], [3.825, 6.312, 9.327], [3.825, 9.918, 9.327], [1.273, 1.798, 10.596], [1.274, 5.405, 10.586], [1.278, 9.017, 10.595], [3.826, 1.801, 10.599], [3.826, 5.406, 10.59], [3.822, 9.012, 10.587], [-0.002, 0.896, 10.607], [0.001, 4.509, 10.603], [-0.0, 8.119, 10.61], [2.551, 0.903, 10.613], [2.548, 4.506, 10.61], [2.55, 8.117, 10.593], [-0.003, 10.793, 11.884], [-0.003, 3.595, 11.887], [-0.0, 7.209, 11.889], [2.549, 10.81, 11.902], [2.547, 3.592, 11.898], [2.55, 7.204, 11.856], [1.261, 2.721, 11.911], [1.278, 6.342, 11.877], [1.285, 9.93, 11.9], [3.833, 2.73, 11.896], [3.82, 6.337, 11.883], [3.813, 9.924, 11.903], [1.272, 1.68, 13.032], [1.28, 5.343, 13.014], [1.312, 8.94, 13.082], [3.857, 1.752, 13.093], [3.833, 5.333, 13.031], [3.817, 8.887, 13.012], [-0.008, 0.893, 13.104], [0.006, 4.593, 13.064], [0.006, 8.185, 13.111], [2.562, 0.984, 13.087], [2.542, 4.563, 13.116], [2.554, 8.102, 13.101], [4.543, 2.655, 15.106], [2.068, 1.413, 15.149], [4.816, 5.396, 15.101], [2.253, 4.092, 15.186], [4.827, 8.095, 15.21], [2.293, 6.826, 15.037], [4.772, 10.811, 15.086], [2.133, 9.548, 15.15], [1.451, 2.754, 17.356], [3.971, 1.388, 17.443], [1.538, 5.488, 17.379], [4.052, 4.085, 17.469], [1.531, 8.16, 17.468], [4.095, 6.772, 17.391], [1.451, 10.86, 17.459], [4.059, 9.517, 17.354], [3.225, 2.748, 19.652], [0.675, 1.396, 19.652], [3.225, 5.454, 19.652], [0.675, 4.101, 19.652], [3.225, 8.158, 19.652], [0.675, 6.806, 19.652], [3.225, 10.863, 19.652], [0.675, 9.511, 19.652], [4.925, 2.748, 21.919], [2.375, 1.396, 21.919], [4.925, 5.454, 21.919], [2.375, 4.101, 21.919], [4.925, 8.158, 21.919], [2.375, 6.806, 21.919], [4.925, 10.863, 21.919], [2.375, 9.511, 21.919]]}, "structure_relaxed_by_DFT": {"cell_angstrom": [[5.101, 0.0, 0.0], [0.0, 10.82, 0.0], [0.0, 0.0, 27.419]], "elements": ["B", "B", "B", "B", "B", "B", "N", "N", "N", "N", "N", "N", "B", "B", "B", "B", "B", "B", "N", "N", "N", "N", "N", "N", "B", "B", "B", "B", "B", "B", "N", "N", "N", "N", "N", "N", "B", "B", "B", "B", "B", "B", "N", "N", "N", "N", "N", "N", "B", "B", "B", "B", "B", "B", "N", "N", "N", "N", "N", "N", "B", "B", "B", "B", "B", "B", "N", "N", "N", "N", "N", "N", "B", "B", "B", "B", "B", "B", "N", "N", "N", "N", "N", "N", "Pt", "Pt", "Pt", "Pt", "Pt", "Pt", "Pt", "Pt", "Pt", "Pt", "Pt", "Pt", "Pt", "Pt", "Pt", "Pt", "Pt", "Pt", "Pt", "Pt", "Pt", "Pt", "Pt", "Pt", "Pt", "Pt", "Pt", "Pt", "Pt", "Pt", "Pt", "Pt"], "positions_angstrom": [[1.276, 1.615, 5.712], [1.276, 5.222, 5.712], [1.276, 8.829, 5.712], [3.826, 1.615, 5.712], [3.826, 5.222, 5.712], [3.826, 8.829, 5.712], [0.0, 0.953, 5.5], [0.0, 4.559, 5.5], [0.0, 8.166, 5.5], [2.551, 0.953, 5.5], [2.551, 4.559, 5.5], [2.551, 8.166, 5.5], [0.0, 10.807, 6.72], [0.0, 3.594, 6.72], [0.0, 7.201, 6.72], [2.55, 10.807, 6.72], [2.55, 3.594, 6.72], [2.55, 7.201, 6.72], [1.275, 2.718, 6.745], [1.275, 6.325, 6.745], [1.275, 9.931, 6.745], [3.826, 2.718, 6.745], [3.826, 6.325, 6.745], [3.826, 9.931, 6.745], [1.275, 1.793, 8.065], [1.275, 5.4, 8.065], [1.275, 9.006, 8.065], [3.826, 1.793, 8.065], [3.826, 5.4, 8.065], [3.826, 9.006, 8.065], [0.0, 0.895, 8.053], [0.0, 4.502, 8.053], [0.0, 8.108, 8.053], [2.55, 0.895, 8.053], [2.55, 4.502, 8.053], [2.55, 8.108, 8.053], [0.0, 0.0, 9.327], [0.0, 3.607, 9.327], [0.0, 7.213, 9.327], [2.55, 0.0, 9.327], [2.55, 3.607, 9.327], [2.55, 7.213, 9.327], [1.275, 2.705, 9.327], [1.275, 6.312, 9.327], [1.275, 9.918, 9.327], [3.825, 2.705, 9.327], [3.825, 6.312, 9.327], [3.825, 9.918, 9.327], [1.273, 1.795, 10.604], [1.273, 5.404, 10.596], [1.28, 9.012, 10.603], [3.827, 1.8, 10.608], [3.829, 5.403, 10.6], [3.822, 9.008, 10.596], [-0.001, 0.894, 10.6], [0.002, 4.508, 10.604], [0.0, 8.118, 10.609], [2.552, 0.903, 10.61], [2.549, 4.505, 10.607], [2.552, 8.113, 10.592], [-0.004, 10.784, 11.88], [0.0, 3.598, 11.906], [0.002, 7.21, 11.904], [2.55, 10.807, 11.909], [2.548, 3.587, 11.905], [2.552, 7.197, 11.866], [1.262, 2.718, 11.91], [1.278, 6.337, 11.874], [1.289, 9.924, 11.891], [3.836, 2.727, 11.895], [3.827, 6.332, 11.886], [3.812, 9.918, 11.892], [1.264, 1.687, 13.048], [1.298, 5.372, 13.053], [1.316, 8.959, 13.104], [3.863, 1.761, 13.108], [3.831, 5.343, 13.052], [3.818, 8.923, 13.055], [-0.012, 0.874, 13.079], [0.013, 4.598, 13.084], [0.006, 8.192, 13.112], [2.56, 0.987, 13.083], [2.547, 4.55, 13.1], [2.557, 8.092, 13.093], [4.582, 2.649, 15.055], [2.051, 1.409, 15.112], [4.773, 5.404, 15.087], [2.282, 4.054, 15.147], [4.876, 8.065, 15.188], [2.246, 6.787, 14.946], [4.734, 10.757, 15.002], [2.165, 9.558, 15.083], [1.445, 2.74, 17.317], [3.959, 1.376, 17.363], [1.54, 5.492, 17.316], [4.059, 4.061, 17.408], [1.54, 8.15, 17.397], [4.086, 6.749, 17.341], [1.424, 10.842, 17.383], [4.04, 9.519, 17.304], [3.181, 2.739, 19.558], [0.63, 1.387, 19.558], [3.181, 5.444, 19.558], [0.63, 4.092, 19.558], [3.181, 8.149, 19.558], [0.63, 6.797, 19.558], [3.181, 10.854, 19.558], [0.63, 9.502, 19.558], [4.881, 2.739, 21.824], [2.33, 1.387, 21.824], [4.881, 5.444, 21.824], [2.33, 4.092, 21.824], [4.881, 8.149, 21.824], [2.33, 6.797, 21.824], [4.881, 10.854, 21.824], [2.33, 9.502, 21.824]]}, "run_times": ["search of a film's placings with PET-MAD (116 atoms): 90 s on 16 vCPUs (AMD EPYC).", "r²SCAN+rVV10 relaxation of a slab, 5 runs (32 to 116 atoms): 36 to 364 s each on 16 vCPUs (AMD EPYC, Intel Xeon).", "r²SCAN+rVV10 levels of a slab (116 atoms): 62 s on 16 vCPUs (AMD EPYC)."]}